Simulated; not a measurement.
{"formula": "Ag2CdSnTe3S", "space_group": "Cm", "property": "a calculation that gave no result", "of": {"calculation": "a switching path"}, "method": {"name": "a switching path, for the crystal as relaxed in r²SCAN+rVV10", "program": "The DFT code for the ground state"}, "notes": ["The remaining notes are on the crystal's structure and ground state.", "The ground state's two gaps alone don't show whether spin–orbit coupling has inverted the bands.", "r²SCAN+rVV10 puts Cu's and Ag's filled d levels too high, so such a compound's gap is typically 0.6 to 1.1 eV too narrow, and can close."], "structure": {"cell": {"a": 8.717, "b": 8.92, "c": 7.634, "beta": 124.19}, "sites": [["Ag", "4b", 0, 0.2223, 0], ["Cd", "2a", 0.4851, 0, 0.4593], ["Sn", "2a", 0.0106, 0, 0.4704], ["Te", "2a", 0.6248, 0, 0.2001], ["Te", "4b", 0.1201, 0.2478, 0.7316], ["S", "2a", 0.1262, 0, 0.2415]], "relaxed_in": "r²SCAN+rVV10", "starting_structure": "a calculated one from the Open Quantum Materials Database"}, "ground_state": {"method": "r²SCAN+rVV10", "program": "dft", "energy_above_hull_meV_per_atom": 53, "magnetic_order": "none"}, "notes_on_the_results": {"notes": ["The polarisation would be the change from a reference, a non-polar structure halfway to the reversed crystal, and each one that DFT was given couldn't be relaxed, or changed too far as it relaxed. The search found only far references, which take a large shear, or a shift of over 1.2 Å for some atom or 0.56 Å as a root mean square. A real crystal may well not switch by so long a route. Of three far references that were found, DFT was given only the nearest two."]}, "run_times": {"this_calculation": ["The learned potential PET-OMat, screening of polarisation-switching paths (8 atoms, 3 paths): 17 s on 4 vCPUs (AMD EPYC).", "r²SCAN+rVV10 relaxation, 7 runs (8 atoms): from 6 s (192 k-points, 5 steps) to 61 s (75 k-points, 24 steps) on 16 vCPUs, summing to 3.1 min.", "r²SCAN+rVV10 single point (8 atoms, 432 k-points): 42 s on 4 vCPUs (Intel Xeon).", "r²SCAN+rVV10 single point (8 atoms, 504 k-points): 5 s on 16 vCPUs (AMD EPYC).", "Together these used 54 vCPU-minutes."]}}